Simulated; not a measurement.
{"formula": "MgPd3Ag", "space_group": "C2/c", "property": "electric field gradients and quadrupole couplings", "method": {"name": "r²SCAN", "program": "our DFT code", "known_error": "In our tests on 74 crystals, 83 quadrupole couplings of various elements lay typically 10% from the measured ones, and within 25% four times in five, though small ones can be far off."}, "notes": ["The gradients are for atoms at rest. Vzz is the tensor's principal value of largest size. A coupling is the size of eQVzz/h, for the isotope's tabulated quadrupole moment Q (Stone, IAEA, INDC(NDS)-0833, 2021). A site's number counts its element's sites in the structure's order."], "caution": "Some of these results are doubtful; see the notes after them.", "values": {"sites": {"Mg": {"Vzz_1e21_V_per_m2": -0.47, "asymmetry": 0.25, "Vzz_axis": "at 45° to its shortest bond (to Pd)", "isotope": "25Mg", "quadrupole_coupling_size_MHz": 2.25, "highest_NQR_line_MHz": 0.668}, "Pd1": {"Vzz_1e21_V_per_m2": -2.47, "asymmetry": 0.65, "isotope": "105Pd", "quadrupole_coupling_size_MHz": 39.5, "highest_NQR_line_MHz": 11.1}, "Pd2": {"Vzz_1e21_V_per_m2": 5.78, "asymmetry": 0.29, "isotope": "105Pd", "quadrupole_coupling_size_MHz": 92.3, "highest_NQR_line_MHz": 27.2}, "Pd3": {"Vzz_1e21_V_per_m2": -2.39, "asymmetry": 0.27, "isotope": "105Pd", "quadrupole_coupling_size_MHz": 38.1, "highest_NQR_line_MHz": 11.3}, "Ag": {"Vzz_1e21_V_per_m2": -4.23, "asymmetry": 0.46}}}, "structure": {"cell": {"a": 4.782, "b": 14.237, "c": 4.787, "beta": 106.34}, "sites": [["Mg", "4e", 0, 0.147, 0.25], ["Pd", "4e", 0, 0.55, 0.25], ["Pd", "4e", 0, 0.7489, 0.25], ["Pd", "4e", 0, 0.9482, 0.25], ["Ag", "4e", 0, 0.3509, 0.25]], "relaxed_in": "r²SCAN", "starting_structure": "a calculated one from the Alexandria database"}, "ground_state": {"method": "r²SCAN", "program": "our DFT code", "energy_above_hull_meV_per_atom": 28, "magnetic_order": "none"}, "notes_on_the_results": {"notes": ["The gradient at Pd1, Pd2 and Pd3 is what is left of large parts that cancel. In our repeats of gradients over 0.3 × 10²¹ V/m² that passed our other checks, our DFT code's and VASP's sizes differed by over a quarter at 3 of 36 sites of Pd and 12 of 55 of Pt.", "At Pd1, Pd2, Pd3 and Ag, a coarser mesh of k-points may change the gradient by up to a quarter, or by 0.04 × 10²¹ V/m² where it is small."]}, "run_times": {"this_property": ["Our DFT code, r²SCAN single point with electric field gradients, 2 runs (10 atoms): 31 s (1,440 k-points) and 46 s (2,688 k-points) on 16 vCPUs (AMD EPYC)."]}}